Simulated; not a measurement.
{"series": "The Σ11 (77-1)/(-5-57)[1-10] asymmetric tilt boundary in fcc crystals", "what_changes": "the crystal", "about": "These values are gathered from the members' own records, and the series may have further members that aren't given here. A pair of members is compared in the methods that have both. The methods disagree on it if two put it in opposite orders, each by more than any stated margin, and it's otherwise too close to tell if one is within that margin. Signs are counted likewise. A percentage is null where the mean size is within the margin. Agreement between methods doesn't show that they're right.", "quantities": [{"quantity": "the boundary's energy, in J/m²", "methods_and_checks": [{"for": ["Ag", "Al", "Cu", "Ir", "Rh"], "about": "DFT at 0 K in the DFT code, on the lowest form that a search with potentials found, but for any that was set aside. r²SCAN relaxed it, and PBEsol and RPBE are single points, scaled to their own bulk volumes. The parted faces keep the boundary's repeat, with no larger reconstruction, and may keep part of the boundary. This sort missed its lab check, of clean boundaries in metals. The median of three of our higher-energy boundaries stood for a polycrystal. The energies were measured hot, and ours are at 0 K. Works of separation are unchecked."}, {"for": ["Co", "Ni", "Pd", "Pt"], "about": "DFT at 0 K in the DFT code, on the lowest form that a search with potentials found, but for any that was set aside. The parted faces keep the boundary's repeat, with no larger reconstruction, and may keep part of the boundary. This sort missed its lab check, of clean boundaries in metals. The median of three of our higher-energy boundaries stood for a polycrystal. The energies were measured hot, and ours are at 0 K. Works of separation are unchecked."}], "members": [{"member": "Ag", "note": "A lower candidate was set aside, since its grains had distorted to their middles or its relaxation hadn't ended. With all its atoms free, the cleaved cell's thin grains or its second boundary changed, and r²SCAN's work of separation was 1.52 J/m². So the half of it around that boundary was held, which can leave the work a few per cent high. The grains are distorted even in their middles (an atom's neighbours lie up to 0.13 Å from their places), so the two boundaries interact. ", "r²SCAN": 0.441, "PBEsol": 0.529, "RPBE": 0.346}, {"member": "Al", "r²SCAN": 0.544, "PBEsol": 0.462, "RPBE": 0.409}, {"member": "Co"}, {"member": "Cu", "note": "Few or none of the search's random starts led straight to this form, so a lower one may well exist. With all its atoms free, the cleaved cell's thin grains or its second boundary changed, and r²SCAN's work of separation was 2.70 J/m². So the half of it around that boundary was held, which can leave the work a few per cent high. The grains are distorted even in their middles (an atom's neighbours lie up to 0.31 Å from their places), so the two boundaries interact. ", "r²SCAN": 0.737, "PBEsol": 0.766, "RPBE": 0.601}, {"member": "Ir", "r²SCAN": 1.55, "PBEsol": 1.646, "RPBE": 1.401}, {"member": "Ni"}, {"member": "Pd"}, {"member": "Pt"}, {"member": "Rh", "note": "With all its atoms free, the cleaved cell's thin grains or its second boundary changed, and r²SCAN's work of separation was 3.72 J/m². So the half of it around that boundary was held, which can leave the work a few per cent high.", "r²SCAN": 1.277, "PBEsol": 1.398, "RPBE": 1.143}]}, {"quantity": "the work of separation, in J/m²", "methods_and_checks": [{"for": ["Ag", "Al", "Cu", "Ir", "Rh"], "about": "DFT at 0 K in the DFT code, on the lowest form that a search with potentials found, but for any that was set aside. r²SCAN relaxed it, and PBEsol and RPBE are single points, scaled to their own bulk volumes. The parted faces keep the boundary's repeat, with no larger reconstruction, and may keep part of the boundary. This sort missed its lab check, of clean boundaries in metals. The median of three of our higher-energy boundaries stood for a polycrystal. The energies were measured hot, and ours are at 0 K. Works of separation are unchecked."}, {"for": ["Co", "Ni", "Pd", "Pt"], "about": "DFT at 0 K in the DFT code, on the lowest form that a search with potentials found, but for any that was set aside. The parted faces keep the boundary's repeat, with no larger reconstruction, and may keep part of the boundary. This sort missed its lab check, of clean boundaries in metals. The median of three of our higher-energy boundaries stood for a polycrystal. The energies were measured hot, and ours are at 0 K. Works of separation are unchecked."}], "members": [{"member": "Ag", "note": "A lower candidate was set aside, since its grains had distorted to their middles or its relaxation hadn't ended. With all its atoms free, the cleaved cell's thin grains or its second boundary changed, and r²SCAN's work of separation was 1.52 J/m². So the half of it around that boundary was held, which can leave the work a few per cent high. The grains are distorted even in their middles (an atom's neighbours lie up to 0.13 Å from their places), so the two boundaries interact. ", "r²SCAN": 1.63, "PBEsol": 1.78, "RPBE": 0.94}, {"member": "Al", "r²SCAN": 1.56, "PBEsol": 1.72, "RPBE": 1.29}, {"member": "Co"}, {"member": "Cu", "note": "Few or none of the search's random starts led straight to this form, so a lower one may well exist. With all its atoms free, the cleaved cell's thin grains or its second boundary changed, and r²SCAN's work of separation was 2.70 J/m². So the half of it around that boundary was held, which can leave the work a few per cent high. The grains are distorted even in their middles (an atom's neighbours lie up to 0.31 Å from their places), so the two boundaries interact. ", "r²SCAN": 2.88, "PBEsol": 3.02, "RPBE": 2.01}, {"member": "Ir", "r²SCAN": 4.29, "PBEsol": 4.58, "RPBE": 3.45}, {"member": "Ni"}, {"member": "Pd"}, {"member": "Pt"}, {"member": "Rh", "note": "With all its atoms free, the cleaved cell's thin grains or its second boundary changed, and r²SCAN's work of separation was 3.72 J/m². So the half of it around that boundary was held, which can leave the work a few per cent high.", "r²SCAN": 3.82, "PBEsol": 4.15, "RPBE": 3.0}]}, {"quantity": "the excess volume, in Å³/Å²", "methods_and_checks": [{"for": ["Ag", "Al", "Cu", "Ir", "Rh"], "about": "DFT at 0 K in the DFT code, on the lowest form that a search with potentials found, but for any that was set aside. r²SCAN relaxed it, and PBEsol and RPBE are single points, scaled to their own bulk volumes. The parted faces keep the boundary's repeat, with no larger reconstruction, and may keep part of the boundary. This sort missed its lab check, of clean boundaries in metals. The median of three of our higher-energy boundaries stood for a polycrystal. The energies were measured hot, and ours are at 0 K. Works of separation are unchecked."}, {"for": ["Co", "Ni", "Pd", "Pt"], "about": "DFT at 0 K in the DFT code, on the lowest form that a search with potentials found, but for any that was set aside. The parted faces keep the boundary's repeat, with no larger reconstruction, and may keep part of the boundary. This sort missed its lab check, of clean boundaries in metals. The median of three of our higher-energy boundaries stood for a polycrystal. The energies were measured hot, and ours are at 0 K. Works of separation are unchecked."}], "members": [{"member": "Ag", "note": "A lower candidate was set aside, since its grains had distorted to their middles or its relaxation hadn't ended. With all its atoms free, the cleaved cell's thin grains or its second boundary changed, and r²SCAN's work of separation was 1.52 J/m². So the half of it around that boundary was held, which can leave the work a few per cent high. The grains are distorted even in their middles (an atom's neighbours lie up to 0.13 Å from their places), so the two boundaries interact. ", "r²SCAN": 0.28}, {"member": "Al", "r²SCAN": 0.34}, {"member": "Co"}, {"member": "Cu", "note": "Few or none of the search's random starts led straight to this form, so a lower one may well exist. With all its atoms free, the cleaved cell's thin grains or its second boundary changed, and r²SCAN's work of separation was 2.70 J/m². So the half of it around that boundary was held, which can leave the work a few per cent high. The grains are distorted even in their middles (an atom's neighbours lie up to 0.31 Å from their places), so the two boundaries interact. ", "r²SCAN": 0.22}, {"member": "Ir", "r²SCAN": 0.28}, {"member": "Ni"}, {"member": "Pd"}, {"member": "Pt"}, {"member": "Rh", "note": "With all its atoms free, the cleaved cell's thin grains or its second boundary changed, and r²SCAN's work of separation was 3.72 J/m². So the half of it around that boundary was held, which can leave the work a few per cent high.", "r²SCAN": 0.26}]}]}